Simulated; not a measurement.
{"subject": "Diffusion of Cl in place of Al, with one Al vacancy, along the Σ3 (112)[1-10] symmetric tilt boundary of Al3Sc (L12)", "series": ["Vacancies, alone or with a guest, diffusing along the Σ3 (112)[1-10] symmetric tilt boundary of Al3Sc (L12), in which the moving element changes", "Diffusion of Cl in place of Al, with one Al vacancy, along grain boundaries of Al3Sc (L12), in which the boundary changes"], "method": "Plane-wave PAW r²SCAN, at a cutoff of 360 eV, with no spin–orbit coupling, zero-point energy, tunnelling or entropy. The periodic cell has 240 sites and one defect, 13.6 Å from its images. Its size is fixed, as are the atoms at its second boundary, 12.8 Å away. The perfect crystal's cell has 108 sites, and meshes that are about as dense. A learned potential proposed the defect's forms and the hops between them, some of several atoms at once, within about 4.5 Å of the boundary. An optimiser of ours then relaxed on r²SCAN's forces the forms that might be lowest, and the forms and saddles of the lowest routes, aiming at 0.03 eV/Å, on 2 k-points and with a Gaussian smearing of 0.25 eV. Those runs had no spin. It passed by those of the host's hops that the potential, corrected by the case's DFT results, put about 0.3 eV or more under their route's top. Hops in which atoms pass from site to site in a ring round the cell, or that take an antisite about half its width from the rest of the defect, were left out. Each relaxed hop was traced from end to end, in steps that move no atom by more than about 1 Å, so a short one may have no points but its ends and its top. No frequencies were calculated. Each energy is a single point on 15 k-points, with a search for lower electronic states, extrapolated from a smearing of 0.15 eV. There the program solves a few k-points and interpolates to the rest, and the search's trials take a coarser mesh. The other methods are such single points on r²SCAN's deciding structures, on 15 k-points, scaled to their own volume of Al3Sc: PBEsol (390 eV, lengths × 0.9961) and RPBE (390 eV, lengths × 1.0128). Lengths, charges and moments are r²SCAN's. A route is a chain of hops that carries Cl on without end, at least partly along the named direction, and its migration barrier is its highest point over that defect's lowest form. A guest and its vacancy or extra atom travel together, within about half the cell's width, so routes on which they part are left out. Of the host's atoms only Al was sent from site to site, so forms and routes with antisites weren't sought, though any that turned up count. They could raise or lower the barrier. Each migration barrier counts from the lowest state in its own cell, so where the boundary binds the mover it can have a higher one than the crystal and still carry more.", "known_errors": "In random cases without a gap, a second search, twice as hard and on another potential, changed the easiest direction's value by 0.03 eV on average (2% of the mean value), and by over 0.1 eV in 4 of 32, and the other direction's by 0.02 eV on average (1% of the mean value), and by over 0.1 eV in 3 of 32. In tests, mostly of metals' grain boundaries, a new search in a cell of about twice the area changed the easiest direction's value by 0.15 eV on average (8% of the mean value), and by over 0.1 eV in 7 of 12, and the other direction's by 0.13 eV on average (6% of the mean value), and by over 0.1 eV in 3 of 11. One ordered boundary or interface at 0 K isn't a real one, which is more disordered and has many routes. ", "lab_check": "Too few measurements could be compared to pass or fail our migration barriers in conducting compounds. The mean error of r²SCAN was 1.56 eV for 3 loosely measured activation energies of guests in films of TiN (205% of their size, with all of ours too high). Such measurements disagree widely, and a film may have open gaps between its grains.", "clean_boundary": {"method": "r²SCAN", "crystal": "L12", "sigma": 3, "disorientation_deg": 60.0, "energy_J_m2": 0.94, "excess_volume_A": 0.29, "roomiest_hole_radius_A": 2.17, "roomiest_hole_radius_in_the_bulk_A": 2.04, "repeat_in_coincidence_cells": 2, "found_by": "A search of 9,263 trials on interatomic potentials, ranked by the learned PET-MAD, varied the grains' slide, the boundary's number of atoms and its repeat, at the crystal's composition. r²SCAN relaxed the lowest candidates, and this is the lowest of those that ended soundly, or the simplest that ties with it. Another form lies within 3% of its energy.", "parted_faces": "That work of separation is to the faces that its cut leaves. "}, "in_the_perfect_crystal": [{"defect": "Cl in place of Al, with one Al vacancy", "searched": {"PET-MAD": {"starts": 30, "forms": 9, "paths": 38}, "r²SCAN": {"forms": 3, "paths": 2, "further_tops_looked_at": 4}}, "forms": [{"form": "A", "Cl": {"neighbours_A": {"Sc": [2.52, 2.53], "Al": [2.62, 2.63]}, "next_atom_beyond_those_A": 3.22, "Voronoi_volume_A3": 21.6, "from_the_nearest_Al_site_A": 1.38, "Bader_charge_e": -0.97}, "emptiest_Al_site_before_it_was_emptied": {"neighbours_A": {"Sc": [2.89, 2.89, 2.89, 2.89], "Al": [2.89, 2.89, 2.89, 2.89, 2.89, 2.89, 2.89, 2.89]}, "next_atom_beyond_those_A": 4.09, "Voronoi_volume_A3": 17.1}, "nearest_atom_to_that_site_now_A": 1.51, "Cl_to_that_A": 1.51, "over_the_lowest_form_eV": {"r²SCAN": 0.0}}, {"form": "B", "Cl": {"neighbours_A": {"Sc": [2.79, 2.81, 2.86, 2.88], "Al": [2.8, 2.82, 2.82, 2.83, 3.24, 3.25, 3.26, 3.26]}, "next_atom_beyond_those_A": 3.67, "Voronoi_volume_A3": 18.0, "from_the_nearest_Al_site_A": 0.37, "Bader_charge_e": -1.0}, "emptiest_Al_site_before_it_was_emptied": {"neighbours_A": {"Sc": [2.89, 2.89, 2.89, 2.89], "Al": [2.89, 2.89, 2.89, 2.89, 2.89, 2.89, 2.89, 2.89]}, "next_atom_beyond_those_A": 4.09, "Voronoi_volume_A3": 17.1}, "nearest_atom_to_that_site_now_A": 2.85, "Cl_to_that_A": 4.09, "over_the_lowest_form_eV": {"r²SCAN": 1.08}}], "main_hops": [{"hop": 1, "between_forms": ["B", "A"], "atoms_that_move_A": [["Al", 2.97], ["Cl", 1.66]], "Cl_at_the_top": {"neighbours_A": {"Al": [2.59, 2.79, 2.96, 3.16, 3.21], "Sc": [2.6, 2.75, 3.08]}, "next_atom_beyond_those_A": 3.28, "Voronoi_volume_A3": 19.3, "Bader_charge_e": -1.0}, "top_over_its_two_ends_eV": {"r²SCAN": [0.52, 1.6]}, "top_over_the_lowest_form_eV": {"r²SCAN": 1.6}}], "lowest_route_in_any_direction": {"hops_in_a_repeat": 5, "repeat_A": 4.09, "highest_hop": 1, "migration_barrier_eV": {"r²SCAN": 1.6, "PBEsol": 1.51, "RPBE": 1.41}}}], "at_the_boundary": [{"defect": "Cl in place of Al, with one Al vacancy", "searched": {"PET-MAD": {"starts": 292, "forms": 243, "paths": 419}, "r²SCAN": {"forms": 23, "paths": 19, "further_tops_looked_at": 13}}, "forms": [{"form": "A", "Cl": {"height_A": 0.63, "neighbours_A": {"Al": [2.5, 3.06], "Sc": [2.57, 2.67, 2.77]}, "next_atom_beyond_those_A": 3.38, "Voronoi_volume_A3": 21.5, "from_the_nearest_Al_site_A": 0.98, "Bader_charge_e": -0.96}, "emptiest_Al_site_before_it_was_emptied": {"height_A": 0.35, "neighbours_A": {"Al": [2.67, 2.78, 2.78, 2.82, 2.85, 2.9, 2.91], "Sc": [2.77, 2.79, 2.84]}, "next_atom_beyond_those_A": 3.46, "Voronoi_volume_A3": 17.1}, "nearest_atom_to_that_site_now_A": 2.09, "Cl_to_that_A": 2.09, "over_the_lowest_form_eV": {"r²SCAN": 0.0}}, {"form": "B", "Cl": {"height_A": 0.33, "neighbours_A": {"Sc": [2.46, 2.59, 2.76, 2.78], "Al": [2.57]}, "next_atom_beyond_those_A": 3.09, "Voronoi_volume_A3": 19.2, "from_the_nearest_Al_site_A": 0.55}, "emptiest_Al_site_before_it_was_emptied": {"height_A": 0.42, "neighbours_A": {"Al": [2.72, 2.72, 2.73, 2.76, 2.91, 2.97], "Sc": [2.76, 2.79, 2.88, 2.93]}, "next_atom_beyond_those_A": 3.67, "Voronoi_volume_A3": 17.3}, "nearest_atom_to_that_site_now_A": 2.51, "Cl_to_that_A": 2.62, "over_the_lowest_form_eV": {"r²SCAN": 0.46}}, {"form": "C", "Cl": {"height_A": 0.6, "neighbours_A": {"Sc": [2.61, 2.63, 2.63, 2.71], "Al": [2.7]}, "next_atom_beyond_those_A": 3.02, "Voronoi_volume_A3": 19.6, "from_the_nearest_Al_site_A": 0.36}, "emptiest_Al_site_before_it_was_emptied": {"height_A": 1.83, "neighbours_A": {"Al": [2.72, 2.73, 2.77, 2.78, 2.89, 2.99, 3.03], "Sc": [2.92, 2.94, 2.94, 3.18]}, "next_atom_beyond_those_A": 3.95, "Voronoi_volume_A3": 17.8}, "nearest_atom_to_that_site_now_A": 2.68, "Cl_to_that_A": 2.9, "over_the_lowest_form_eV": {"r²SCAN": 0.94}}, {"form": "D", "Cl": {"height_A": 1.31, "neighbours_A": {"Sc": [2.53, 2.66], "Al": [2.72, 2.85, 2.85, 3.08]}, "next_atom_beyond_those_A": 3.38, "Voronoi_volume_A3": 22.1, "from_the_nearest_Al_site_A": 1.08, "Bader_charge_e": -0.94}, "emptiest_Al_site_before_it_was_emptied": {"height_A": 1.91, "neighbours_A": {"Al": [2.67, 2.67, 2.82, 2.82, 2.83, 2.83, 2.92, 2.92], "Sc": [2.84, 2.9, 2.9]}, "next_atom_beyond_those_A": 3.89, "Voronoi_volume_A3": 16.6}, "nearest_atom_to_that_site_now_A": 2.53, "Cl_to_that_A": 2.53, "over_the_lowest_form_eV": {"r²SCAN": 1.0}}, {"form": "E", "Cl": {"height_A": 0.46, "neighbours_A": {"Sc": [2.52, 2.56, 2.66, 2.69], "Al": [2.84, 2.89, 3.14]}, "next_atom_beyond_those_A": 3.18, "Voronoi_volume_A3": 17.9, "from_the_nearest_Al_site_A": 0.45}, "emptiest_Al_site_before_it_was_emptied": {"height_A": 1.86, "neighbours_A": {"Al": [2.76, 2.78, 2.81, 2.84, 2.84, 2.86, 2.93, 2.99], "Sc": [2.91, 2.91, 2.92]}, "next_atom_beyond_those_A": 3.93, "Voronoi_volume_A3": 17.4}, "nearest_atom_to_that_site_now_A": 2.65, "Cl_to_that_A": 4.21, "over_the_lowest_form_eV": {"r²SCAN": 1.15}}, {"form": "F", "Cl": {"height_A": 2.57, "neighbours_A": {"Sc": [2.65, 2.74, 2.97], "Al": [2.84, 2.96, 3.04, 3.13, 3.2, 3.35]}, "next_atom_beyond_those_A": 3.63, "Voronoi_volume_A3": 22.6, "from_the_nearest_Al_site_A": 0.37}, "emptiest_Al_site_before_it_was_emptied": {"height_A": 2.32, "neighbours_A": {"Al": [2.73, 2.83, 2.84, 2.87, 2.93, 3.08, 3.17, 3.46, 3.5], "Sc": [2.83, 2.93, 3.09, 3.48]}, "next_atom_beyond_those_A": 3.93, "Voronoi_volume_A3": 18.9}, "nearest_atom_to_that_site_now_A": 2.6, "Cl_to_that_A": 2.6, "over_the_lowest_form_eV": {"r²SCAN": 1.25}}], "main_hops": [{"hop": 1, "between_forms": ["B", "B"], "atoms_that_move_A": [["Cl", 2.21]], "Cl_at_the_top": {"height_A": 0.38, "neighbours_A": {"Al": [2.34], "Sc": [2.4, 2.43]}, "next_atom_beyond_those_A": 3.25, "Voronoi_volume_A3": 21.3, "Bader_charge_e": -1.0}, "top_over_its_two_ends_eV": {"r²SCAN": [0.4, 0.4]}, "top_over_the_lowest_form_eV": {"r²SCAN": 0.87}}, {"hop": 2, "between_forms": ["C", "E"], "atoms_that_move_A": [["Al", 2.99]], "Al_at_the_top": {"height_A": 1.55, "neighbours_A": {"Al": [2.75, 2.75, 2.88, 3.09, 3.13, 3.39], "Sc": [2.76, 2.84], "Cl": [3.1]}, "next_atom_beyond_those_A": 3.6, "Voronoi_volume_A3": 21.8}, "top_over_its_two_ends_eV": {"r²SCAN": [0.95, 0.74]}, "top_over_the_lowest_form_eV": {"r²SCAN": 1.89}}, {"hop": 3, "between_forms": ["one that isn't listed", "F"], "atoms_that_move_A": [["Al", 2.83], ["Cl", 1.41]], "Cl_at_the_top": {"height_A": 2.23, "neighbours_A": {"Al": [2.69, 3.02, 3.1, 3.23, 3.25, 3.29], "Sc": [2.69, 2.78, 3.24]}, "next_atom_beyond_those_A": 3.41, "Voronoi_volume_A3": 21.1, "Bader_charge_e": -0.92}, "top_over_the_lowest_form_eV": {"r²SCAN": 1.9}}, {"hop": 4, "between_forms": ["D", "F"], "atoms_that_move_A": [["Al", 3.0], ["Cl", 1.3]], "Cl_at_the_top": {"height_A": 1.36, "neighbours_A": {"Al": [2.47, 2.63], "Sc": [2.62, 2.63]}, "next_atom_beyond_those_A": 2.95, "Voronoi_volume_A3": 19.2}, "top_over_its_two_ends_eV": {"r²SCAN": [0.92, 0.68]}, "top_over_the_lowest_form_eV": {"r²SCAN": 1.93}}], "lowest_route_along_[1-10]": {"hops_in_a_repeat": 20, "repeat_A": {"[1-10]": 11.56, "[11-1]": 0.0}, "highest_hop": 2, "migration_barrier_eV": {"r²SCAN": 1.89, "PBEsol": 1.56, "RPBE": 1.66}}, "lowest_route_along_[11-1]": {"hops_in_a_repeat": 13, "repeat_A": {"[1-10]": 0.0, "[11-1]": 7.08}, "highest_hop": 4, "migration_barrier_eV": {"r²SCAN": 1.93, "PBEsol": 1.71, "RPBE": 1.64}}}], "result": {"in the perfect crystal": {"migration_barrier_eV": {"r²SCAN": 1.6, "PBEsol": 1.51, "RPBE": 1.41}}, "along [1-10]": {"migration_barrier_eV": {"r²SCAN": 1.89, "PBEsol": 1.56, "RPBE": 1.66}}, "along [11-1]": {"migration_barrier_eV": {"r²SCAN": 1.93, "PBEsol": 1.71, "RPBE": 1.64}}, "segregation_energy_eV_negative_if_bound": {"r²SCAN": -1.78, "PBEsol": -1.53, "RPBE": -1.39}, "easiest_top_over_the_lowest_state_in_the_perfect_crystal_eV": {"r²SCAN": 0.12, "PBEsol": 0.03, "RPBE": 0.26}, "easiest_direction_less_the_perfect_crystal_eV": {"r²SCAN": 0.3, "PBEsol": 0.05, "RPBE": 0.23}, "agreement": "In r²SCAN and RPBE the migration barrier is higher along the boundary. In PBEsol the difference is within 0.05 eV of zero. They span 0.25 eV, or 83% of the largest.", "with_the_segregation_energy_counted": {"about": "That difference plus the segregation energy is the change in the activation energy of the flux that this defect carries, while it's dilute and in equilibrium with the perfect crystal. A strongly bound one soon fills its sites, and then gains less. Another defect may carry more.", "easiest_direction_less_the_perfect_crystal_eV": {"r²SCAN": -1.48, "PBEsol": -1.48, "RPBE": -1.16}, "agreement": "The methods agree on the sign. In r²SCAN, PBEsol and RPBE that flux has a lower activation energy along the boundary. They span 0.32 eV, or 22% of the largest."}, "log10_rates": {"about": "The common logarithm of (kT/h) exp(−E/kT), per second, with that migration barrier as E. The prefactor is assumed, and entropies and correlation are left out, so it may be off by a few powers of ten. It's for a defect that is already there.", "at_100_C": {"easiest direction": {"r²SCAN": -12.6, "PBEsol": -8.2, "RPBE": -9.3, "spread": 4.4}, "perfect crystal": {"r²SCAN": -8.7, "PBEsol": -7.5, "RPBE": -6.2, "spread": 2.5}}, "at_400_C": {"easiest direction": {"r²SCAN": -1.0, "PBEsol": 1.5, "RPBE": 0.9, "spread": 2.5}, "perfect crystal": {"r²SCAN": 1.2, "PBEsol": 1.8, "RPBE": 2.6, "spread": 1.4}}}}, "structures": {"of": "Cl in place of Al, with one Al vacancy, at the boundary, relaxed in r²SCAN", "cell_A": [[11.5587, 7.0782, 0.0], [-11.5587, 7.0782, 0.0], [0.0, 0.0, 25.6101]], "boundary_at_z_A": 12.81, "symbols": "Sc Sc Sc Sc Sc Sc Sc Sc Sc Sc Al Al Al Al Al Al Al Al Al Al Al Al Al Al Al Al Al Al Al Al Al Al Al Al Al Al Al Al Al Al Sc Sc Sc Sc Sc Sc Sc Sc Sc Sc Sc Sc Sc Sc Sc Sc Sc Sc Sc Sc Sc Sc Sc Sc Sc Sc Sc Sc Sc Sc Sc Sc Sc Sc Sc Sc Sc Sc Sc Sc Sc Sc Sc Sc Sc Sc Sc Sc Sc Sc Al Al Al Al Al Al Al Al Al Al Al Al Al Al Al Al Al Al Al Al Al Al Al Al Al Al Al Al Al Al Al Al Al Al Al Al Al Al Al Al Al Al Al Al Al Al Al Al Al Al Al Al Al Al Al Al Al Al Al Al Al Al Al Al Al Al Al Al Al Al Al Al Al Al Al Al Al Al Al Al Al Al Al Al Al Al Al Al Al Al Al Al Al Al Al Al Al Al Al Al Al Al Al Al Al Al Al Al Al Al Al Al Al Al Al Al Al Al Al Al Al Al Al Al Al Al Al Al Al Al Al Al Al Al Al Al Al Al Al Al Al Al Al Al Al Al Al Al Cl", "lowest_form_A": [[0.0, 2.24, 0.12], [2.96, 2.21, 0.86], [8.6, 2.21, 0.86], [2.88, 4.8, 23.65], [8.68, 4.8, 23.65], [0.0, 9.32, 0.12], [2.96, 9.29, 0.86], [8.6, 9.29, 0.86], [2.88, 11.88, 23.65], [8.68, 11.88, 23.65], [4.39, 4.61, 0.35], [7.17, 4.61, 0.35], [1.48, 4.7, 0.42], [10.07, 4.7, 0.42], [5.78, 2.12, 0.87], [1.39, 7.02, 1.83], [10.17, 7.02, 1.83], [7.18, 6.94, 1.86], [4.37, 6.94, 1.86], [5.78, 4.84, 23.7], [0.0, 4.73, 23.75], [10.0, 0.05, 24.72], [7.21, 0.09, 24.72], [4.35, 0.09, 24.72], [1.56, 0.05, 24.72], [4.39, 11.69, 0.35], [7.17, 11.69, 0.35], [1.48, 11.78, 0.42], [10.07, 11.78, 0.42], [5.78, 9.2, 0.87], [1.39, 14.1, 1.83], [10.17, 14.1, 1.83], [7.18, 14.02, 1.86], [4.37, 14.02, 1.86], [5.78, 11.91, 23.7], [0.0, 11.81, 23.75], [10.0, 7.13, 24.72], [7.21, 7.17, 24.72], [4.35, 7.17, 24.72], [1.56, 7.13, 24.72], [5.78, 4.56, 2.78], [-0.0, 4.62, 2.78], [8.67, 6.97, 4.35], [2.88, 6.97, 4.35], [-0.01, 2.26, 5.97], [5.78, 2.24, 5.99], [2.88, 4.62, 7.73], [8.67, 4.61, 7.73], [5.77, 6.95, 9.33], [-0.02, 6.99, 9.41], [8.64, 2.29, 10.93], [2.86, 2.28, 10.83], [0.04, 4.84, 12.94], [8.36, 4.74, 13.6], [3.14, 4.82, 13.63], [5.8, 2.53, 15.54], [-0.0, 2.46, 15.59], [2.89, 0.11, 17.16], [8.69, 0.12, 17.14], [0.0, 4.81, 18.79], [5.79, 4.84, 18.84], [8.67, 2.47, 20.58], [2.9, 2.47, 20.58], [5.78, 0.13, 22.14], [0.0, 0.1, 22.21], [5.78, 11.64, 2.78], [0.0, 11.69, 2.78], [8.67, 14.05, 4.36], [2.88, 14.04, 4.36], [-0.01, 9.34, 5.98], [5.78, 9.32, 5.99], [2.88, 11.68, 7.75], [8.66, 11.69, 7.77], [5.78, 14.03, 9.34], [0.0, 14.06, 9.4], [8.67, 9.35, 10.84], [2.88, 9.35, 10.84], [-0.05, 11.9, 12.94], [8.62, 11.96, 13.66], [2.96, 11.95, 13.68], [5.79, 9.59, 15.59], [0.04, 9.53, 15.61], [2.9, 7.2, 17.18], [8.68, 7.19, 17.17], [0.01, 11.89, 18.78], [5.79, 11.92, 18.81], [8.67, 9.55, 20.57], [2.9, 9.55, 20.58], [5.78, 7.21, 22.15], [0.0, 7.18, 22.22], [8.66, 4.57, 2.74], [2.9, 4.57, 2.74], [1.42, 2.22, 3.4], [10.14, 2.22, 3.41], [7.22, 2.2, 3.47], [4.33, 2.2, 3.46], [-0.0, 6.98, 4.35], [5.78, 6.96, 4.35], [1.44, 4.62, 5.22], [10.11, 4.62, 5.22], [7.22, 4.61, 5.22], [4.33, 4.61, 5.22], [8.67, 2.25, 5.99], [2.88, 2.25, 5.98], [4.32, 6.96, 6.85], [7.23, 6.96, 6.85], [10.12, 6.97, 6.86], [1.43, 6.97, 6.86], [-0.01, 4.62, 7.74], [5.78, 4.59, 7.74], [7.23, 2.23, 8.48], [4.33, 2.23, 8.47], [10.11, 2.25, 8.51], [1.43, 2.24, 8.46], [8.65, 6.95, 9.36], [2.89, 6.96, 9.36], [1.47, 4.7, 10.34], [10.06, 4.68, 10.34], [7.19, 4.65, 10.34], [4.32, 4.66, 10.36], [5.76, 2.28, 10.91], [-0.01, 2.35, 10.94], [1.56, 7.04, 11.9], [4.33, 7.01, 11.9], [7.22, 7.0, 11.9], [9.98, 7.02, 11.91], [4.17, 2.13, 13.17], [10.12, 2.36, 13.26], [1.45, 2.4, 13.22], [10.23, 0.04, 14.64], [1.37, 0.06, 14.63], [4.46, 0.07, 14.71], [7.25, 0.2, 14.62], [2.91, 2.53, 15.57], [8.67, 2.49, 15.52], [10.14, 4.85, 16.18], [1.44, 4.86, 16.2], [4.33, 4.87, 16.36], [7.27, 4.86, 16.37], [0.0, 0.08, 17.14], [5.8, 0.12, 17.17], [10.11, 2.46, 18.02], [1.45, 2.46, 18.03], [4.34, 2.47, 18.05], [7.23, 2.46, 18.04], [2.88, 4.82, 18.8], [8.69, 4.82, 18.8], [7.24, 0.13, 19.67], [4.34, 0.13, 19.66], [1.44, 0.11, 19.68], [10.12, 0.11, 19.67], [0.0, 2.46, 20.56], [5.78, 2.48, 20.56], [4.33, 4.86, 21.28], [7.24, 4.86, 21.28], [1.43, 4.83, 21.29], [10.14, 4.83, 21.29], [2.9, 0.12, 22.19], [8.66, 0.12, 22.19], [10.07, 2.38, 23.18], [1.49, 2.38, 23.18], [4.36, 2.42, 23.3], [7.2, 2.42, 23.29], [8.66, 11.65, 2.74], [2.9, 11.65, 2.74], [1.42, 9.3, 3.41], [10.13, 9.3, 3.41], [7.22, 9.28, 3.47], [4.33, 9.28, 3.47], [-0.0, 14.06, 4.35], [5.78, 14.04, 4.35], [1.44, 11.7, 5.22], [10.11, 11.7, 5.22], [7.22, 11.69, 5.23], [4.33, 11.69, 5.23], [8.67, 9.34, 5.98], [2.88, 9.33, 5.98], [4.32, 14.04, 6.86], [7.23, 14.04, 6.87], [10.11, 14.05, 6.88], [1.43, 14.04, 6.86], [-0.0, 11.69, 7.75], [5.78, 11.67, 7.74], [7.22, 9.3, 8.46], [4.32, 9.3, 8.46], [10.12, 9.32, 8.47], [1.42, 9.33, 8.48], [8.65, 14.05, 9.4], [2.9, 14.03, 9.37], [1.49, 11.77, 10.38], [10.05, 11.79, 10.39], [7.2, 11.75, 10.5], [4.36, 11.71, 10.4], [5.78, 9.32, 10.89], [-0.01, 9.43, 10.95], [1.56, 14.1, 11.92], [4.34, 13.98, 11.88], [7.19, 14.08, 11.92], [9.99, 14.12, 11.94], [7.18, 9.55, 13.16], [4.39, 9.57, 13.16], [10.07, 9.45, 13.22], [1.48, 9.46, 13.22], [5.8, 12.03, 13.68], [10.13, 7.1, 14.61], [1.45, 7.11, 14.62], [4.4, 7.21, 14.64], [7.19, 7.2, 14.64], [2.92, 9.56, 15.54], [8.66, 9.57, 15.54], [10.15, 11.93, 16.21], [1.42, 11.94, 16.21], [4.34, 11.93, 16.3], [7.22, 11.97, 16.26], [0.02, 7.16, 17.16], [5.79, 7.19, 17.16], [10.12, 9.53, 18.03], [1.46, 9.53, 18.04], [4.34, 9.54, 18.04], [7.23, 9.55, 18.04], [2.89, 11.91, 18.8], [8.68, 11.91, 18.79], [7.24, 7.21, 19.67], [4.33, 7.21, 19.68], [1.45, 7.18, 19.68], [10.12, 7.19, 19.68], [0.0, 9.54, 20.56], [5.78, 9.57, 20.56], [4.33, 11.94, 21.28], [7.23, 11.94, 21.28], [1.44, 11.91, 21.29], [10.13, 11.91, 21.28], [2.9, 7.2, 22.2], [8.66, 7.2, 22.19], [10.07, 9.46, 23.18], [1.5, 9.46, 23.18], [4.36, 9.49, 23.3], [7.2, 9.5, 23.29], [5.79, 4.01, 13.44]], "top_of_the_easiest_route_A": [[0.0, 2.24, 0.12], [2.96, 2.21, 0.86], [8.6, 2.21, 0.86], [2.88, 4.8, 23.65], [8.68, 4.8, 23.65], [0.0, 9.32, 0.12], [2.96, 9.29, 0.86], [8.6, 9.29, 0.86], [2.88, 11.88, 23.65], [8.68, 11.88, 23.65], [4.39, 4.61, 0.35], [7.17, 4.61, 0.35], [1.48, 4.7, 0.42], [10.07, 4.7, 0.42], [5.78, 2.12, 0.87], [1.39, 7.02, 1.83], [10.17, 7.02, 1.83], [7.18, 6.94, 1.86], [4.37, 6.94, 1.86], [5.78, 4.84, 23.7], [0.0, 4.73, 23.75], [10.0, 0.05, 24.72], [7.21, 0.09, 24.72], [4.35, 0.09, 24.72], [1.56, 0.05, 24.72], [4.39, 11.69, 0.35], [7.17, 11.69, 0.35], [1.48, 11.78, 0.42], [10.07, 11.78, 0.42], [5.78, 9.2, 0.87], [1.39, 14.1, 1.83], [10.17, 14.1, 1.83], [7.18, 14.02, 1.86], [4.37, 14.02, 1.86], [5.78, 11.91, 23.7], [0.0, 11.81, 23.75], [10.0, 7.13, 24.72], [7.21, 7.17, 24.72], [4.35, 7.17, 24.72], [1.56, 7.13, 24.72], [5.79, 4.56, 2.78], [0.01, 4.61, 2.78], [8.68, 6.96, 4.36], [2.89, 6.95, 4.36], [0.02, 2.24, 5.98], [5.8, 2.22, 6.02], [2.91, 4.58, 7.76], [8.68, 4.59, 7.74], [5.8, 6.9, 9.35], [0.02, 6.96, 9.42], [8.77, 2.24, 11.05], [2.9, 2.25, 10.85], [0.03, 4.74, 12.9], [8.57, 4.83, 13.74], [2.94, 4.86, 13.69], [5.69, 2.58, 15.64], [-0.02, 2.48, 15.57], [2.87, 0.12, 17.15], [8.66, 0.16, 17.19], [-0.02, 4.84, 18.77], [5.75, 4.86, 18.82], [8.65, 2.48, 20.59], [2.87, 2.48, 20.58], [5.77, 0.14, 22.14], [-0.0, 0.1, 22.21], [5.79, 11.64, 2.78], [0.01, 11.69, 2.78], [8.68, 14.04, 4.37], [2.9, 14.03, 4.36], [0.01, 9.32, 5.97], [5.8, 9.3, 6.0], [2.93, 11.67, 7.75], [8.68, 11.67, 7.77], [5.81, 14.01, 9.36], [0.03, 14.04, 9.4], [8.69, 9.29, 10.85], [2.93, 9.32, 10.82], [0.06, 11.89, 12.82], [8.62, 11.75, 13.51], [2.98, 11.94, 13.69], [5.81, 9.64, 15.57], [-0.07, 9.54, 15.49], [2.85, 7.21, 17.16], [8.66, 7.21, 17.17], [-0.01, 11.91, 18.8], [5.78, 11.94, 18.79], [8.66, 9.56, 20.56], [2.88, 9.56, 20.57], [5.77, 7.22, 22.14], [-0.01, 7.18, 22.21], [8.66, 4.57, 2.74], [2.91, 4.56, 2.74], [1.44, 2.21, 3.42], [10.14, 2.21, 3.41], [7.23, 2.19, 3.48], [4.35, 2.19, 3.48], [0.01, 6.97, 4.35], [5.79, 6.95, 4.35], [1.46, 4.61, 5.22], [10.13, 4.61, 5.22], [7.24, 4.59, 5.22], [4.35, 4.59, 5.23], [8.69, 2.23, 6.01], [2.9, 2.24, 5.99], [4.35, 6.93, 6.86], [7.24, 6.93, 6.86], [10.14, 6.95, 6.86], [1.46, 6.95, 6.87], [0.02, 4.6, 7.75], [5.8, 4.56, 7.76], [7.27, 2.21, 8.55], [4.36, 2.2, 8.49], [10.13, 2.22, 8.52], [1.46, 2.22, 8.48], [8.68, 6.91, 9.37], [2.92, 6.92, 9.37], [1.51, 4.66, 10.36], [10.14, 4.64, 10.25], [7.26, 4.6, 10.48], [4.38, 4.62, 10.48], [5.8, 2.22, 10.92], [0.02, 2.32, 10.94], [1.56, 7.01, 11.93], [4.36, 6.95, 11.93], [7.21, 6.92, 11.94], [10.0, 6.94, 11.9], [7.02, 2.39, 13.26], [4.37, 2.44, 13.19], [1.5, 2.34, 13.22], [5.74, 4.98, 13.72], [1.4, 0.04, 14.62], [4.41, 0.15, 14.68], [8.92, 0.2, 14.36], [2.86, 2.53, 15.57], [8.52, 2.57, 15.7], [10.09, 4.84, 16.3], [1.4, 4.88, 16.22], [4.29, 4.92, 16.31], [7.16, 4.92, 16.32], [-0.01, 0.1, 17.15], [5.78, 0.14, 17.14], [10.12, 2.46, 18.04], [1.42, 2.46, 18.03], [4.29, 2.49, 18.06], [7.18, 2.47, 18.07], [2.86, 4.84, 18.8], [8.66, 4.83, 18.8], [7.22, 0.14, 19.67], [4.32, 0.14, 19.66], [1.43, 0.12, 19.67], [10.11, 0.13, 19.68], [-0.01, 2.47, 20.55], [5.76, 2.5, 20.58], [4.31, 4.87, 21.28], [7.22, 4.87, 21.28], [1.42, 4.85, 21.28], [10.12, 4.84, 21.29], [2.9, 0.13, 22.19], [8.65, 0.13, 22.19], [10.06, 2.39, 23.18], [1.49, 2.39, 23.18], [4.35, 2.42, 23.29], [7.19, 2.42, 23.3], [8.66, 11.65, 2.75], [2.91, 11.64, 2.74], [1.43, 9.29, 3.41], [10.14, 9.29, 3.41], [7.23, 9.27, 3.47], [4.34, 9.27, 3.47], [0.01, 14.05, 4.35], [5.79, 14.03, 4.36], [1.46, 11.68, 5.22], [10.12, 11.69, 5.22], [7.24, 11.68, 5.23], [4.35, 11.68, 5.23], [8.69, 9.32, 5.99], [2.9, 9.32, 5.98], [4.36, 14.02, 6.87], [7.26, 14.02, 6.89], [10.13, 14.03, 6.89], [1.46, 14.03, 6.86], [0.02, 11.67, 7.74], [5.81, 11.65, 7.76], [7.25, 9.27, 8.47], [4.36, 9.26, 8.45], [10.14, 9.29, 8.47], [1.46, 9.3, 8.46], [8.67, 14.02, 9.45], [2.94, 14.02, 9.37], [1.56, 11.76, 10.33], [10.07, 11.72, 10.37], [7.24, 11.72, 10.51], [4.41, 11.72, 10.49], [5.8, 9.28, 10.88], [0.12, 9.42, 10.88], [1.6, 14.08, 11.9], [4.39, 14.04, 11.94], [7.24, 14.01, 12.05], [10.06, 13.94, 11.89], [7.17, 9.42, 13.14], [4.43, 9.57, 13.14], [10.11, 9.34, 13.2], [1.69, 9.41, 13.23], [5.82, 12.04, 13.62], [10.18, 7.07, 14.63], [1.32, 7.13, 14.62], [4.33, 7.25, 14.67], [7.17, 7.2, 14.69], [2.91, 9.62, 15.58], [8.67, 9.6, 15.55], [10.12, 12.04, 16.09], [1.38, 11.92, 16.21], [4.34, 11.97, 16.28], [7.24, 12.05, 16.18], [-0.04, 7.2, 17.12], [5.76, 7.23, 17.17], [10.1, 9.56, 18.01], [1.42, 9.56, 18.0], [4.33, 9.56, 18.03], [7.22, 9.57, 18.02], [2.87, 11.91, 18.79], [8.67, 11.92, 18.76], [7.22, 7.22, 19.67], [4.3, 7.22, 19.67], [1.41, 7.21, 19.66], [10.11, 7.21, 19.67], [-0.01, 9.55, 20.56], [5.77, 9.58, 20.56], [4.33, 11.94, 21.27], [7.22, 11.95, 21.27], [1.43, 11.92, 21.28], [10.12, 11.92, 21.28], [2.89, 7.21, 22.19], [8.65, 7.21, 22.19], [10.06, 9.46, 23.18], [1.49, 9.46, 23.18], [4.35, 9.5, 23.29], [7.2, 9.5, 23.28], [10.14, 2.84, 13.29]]}, "run_times": ["search for forms and paths on the learned potential PET-MAD, 2 runs (239 atoms): 792 to 3,840 s each on 16 vCPUs (AMD EPYC).", "r²SCAN relaxations of forms, paths and saddles in the DFT code, 56 runs (107 to 239 atoms): 109 to 2,474 s each on 8 vCPUs (AMD EPYC, AMD EPYC 9755, Intel Xeon).", "search for forms and paths on the learned potential PET-MAD, 16 runs (107 to 239 atoms): 3 to 1,343 s each on 8 vCPUs (AMD EPYC, Intel Xeon).", "r²SCAN single point, with a search for lower electronic states, in the DFT code, 10 runs (239 atoms): 43 to 55 s each on one H100.", "PBEsol stresses of the perfect crystal, for its lattice, in the DFT code (4 atoms): 5 s on 16 vCPUs (AMD EPYC).", "PBEsol single point, with a search for lower electronic states, in the DFT code, 5 runs (239 to 240 atoms): 27 to 36 s each on one H100.", "RPBE stresses of the perfect crystal, for its lattice, in the DFT code (4 atoms): 5 s on 16 vCPUs (AMD EPYC).", "RPBE single point, with a search for lower electronic states, in the DFT code, 5 runs (239 to 240 atoms): 29 to 32 s each on one H100.", "r²SCAN single point, with a search for lower electronic states, in the DFT code (240 atoms): 1,085 s on 16 vCPUs (AMD EPYC).", "PBEsol single point, with a search for lower electronic states, in the DFT code, in which at least one calculation stopped for want of memory: 94 s on 16 vCPUs (AMD EPYC).", "RPBE single point, with a search for lower electronic states, in the DFT code, in which at least one calculation stopped for want of memory: 93 s on 16 vCPUs (AMD EPYC).", "r²SCAN single point, with a search for lower electronic states, in the DFT code, 4 runs (107 to 108 atoms): 202 to 287 s each on 8 vCPUs (AMD EPYC 9755, Intel Xeon).", "PBEsol single point, with a search for lower electronic states, in the DFT code, 3 runs (107 to 108 atoms): 65 to 119 s each on 8 vCPUs (AMD EPYC).", "RPBE single point, with a search for lower electronic states, in the DFT code, 3 runs (107 to 108 atoms): 76 to 113 s each on 8 vCPUs (AMD EPYC, AMD EPYC 9755)."]}